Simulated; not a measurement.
{"formula": "Ba2BiPaO6", "space_group": "Fm-3m", "property": "refractive index and optical absorption", "method": {"name": "r²SCAN with spin–orbit coupling, by independent particles, with the shift that would give HSE06's gap without the coupling, and without excitons, local fields or phonons", "program": "dft", "known_error": "In our tests it missed 15 measured gaps of compounds of Tl, Pb or Bi by 0.4 eV on average, mostly too low, and eight refractive indices were 4% too high."}, "notes": ["Each transition is smeared by 0.1 eV, which limits how well an onset is placed.", "r²SCAN misplaces the f levels of Pa, so the transitions from or to them are unreliable.", "The remaining notes are on the crystal's structure and ground state.", "Few compounds of Pa have been made, so a missing competing phase is likelier than usual.", "Where empty 5f levels set the gap, that in r²SCAN can be far narrower than a hybrid functional's, and we haven't tested it against measurement.", "With spin–orbit coupling a gap in r²SCAN is usually too narrow, so it needn't be nearer the real one than the gap without."], "structure": {"cell": {"a": 8.945}, "sites": [["Ba", "8c", 0.25, 0.25, 0.25], ["Bi", "4a", 0, 0, 0], ["Pa", "4b", 0.5, 0.5, 0.5], ["O", "24e", 0.2586, 0, 0]], "relaxed_in": "r²SCAN", "starting_structure": "a calculated one from the Alexandria database"}, "values": {"refractive_index_at_long_wavelengths": 2.11, "electronic_permittivity": 4.46, "refractive_index_at_589_nm": 2.18, "abbe_number": 22, "onset_of_direct_absorption_at_1_per_μm_eV": 4.02, "onset_above_band_gap_eV": 0.52, "onset_of_direct_absorption_at_10_per_μm_eV": 4.12, "direct_absorption_at_589_nm_per_μm": 0, "efficiency_of_an_ideal_solar_cell_0.5_μm_thick_by_direct_absorption_percent": 0.0}, "ground_state": {"method": "r²SCAN", "program": "dft", "energy_above_hull_meV_per_atom": 64, "magnetic_order": "none"}, "notes_on_the_results": {"notes": ["Every transition is moved up by 1.28 eV, which without the coupling would make the least direct gap 3.77 eV, as in HSE06. The coupling narrows r²SCAN's least direct gap by 0.10 eV, to 2.40 eV, which the shift makes 3.68 eV. It narrows r²SCAN's band gap by 0.11 eV, and the same change turns the 3.61 eV in HSE06 into 3.50 eV.", "Direct absorption that is under 1 per μm, but can still matter in a thick piece, begins at the least direct gap of 3.68 eV.", "Up to 11 eV, the mean ε₂, smoothed by 0.1 eV, has peaks of 3.6 at 4.3 eV, 3.9 at 6.3 eV, 6.0 at 7.2 eV and 7.2 at 7.9 eV.", "Without the coupling, by the same functional and shift, absorption would reach 1 per μm at 4.57 eV, which is 0.96 eV above its band gap of 3.61 eV; the index at 589 nm would be 2.15; the Abbe number would be 26.3; a film's efficiency would be 0.0%.", "HSE06's own gap with the coupling is 3.24 eV, where this spectrum takes 3.50."]}, "run_times": {"this_property": ["HSE06 single point with band energies (10 atoms, 4×4×4 k-mesh, bands at 1 k-point): 27 s on 16 vCPUs (Intel Xeon).", "r²SCAN+SOC single point with band energies (10 atoms, 4×4×4 k-mesh, with a search for the band edges over many further k-points): 9 s on 16 vCPUs (Intel Xeon).", "r²SCAN+SOC single point with independent-particle optics (10 atoms, 5×5×5 k-mesh, 30×30×30 k-mesh for the optics, 116 empty bands): 34 min on 32 vCPUs (Intel Xeon).", "r²SCAN single point with independent-particle optics (10 atoms, 5×5×5 k-mesh, 30×30×30 k-mesh for the optics, 100 bands): 68 s on 16 vCPUs (Intel Xeon).", "r²SCAN single point with independent-particle optics (10 atoms, 5×5×5 k-mesh, 100 bands, k·p interpolation between the k-points): 30 s on 4 vCPUs (Intel Xeon).", "Together these used 18 vCPU-hours."]}}